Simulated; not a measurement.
{"formula": "Sr2AgUS5", "space_group": "Cmc2_1", "property": "electric field gradients and quadrupole couplings", "method": {"name": "r²SCAN+rVV10", "program": "dft", "known_error": "In our tests on 74 crystals, none a known magnet or with a U, 83 quadrupole couplings lay typically 10% from the measured ones, but small ones can be far off, and in four salts with nearly degenerate d orbitals Fe's Mössbauer splittings were mostly 1.6 to 3 times too large."}, "notes": ["The gradients are for atoms at rest. Vzz is the tensor's principal value of largest size. A coupling is the size of eQVzz/h, for the isotope's tabulated quadrupole moment Q (Stone, IAEA, INDC(NDS)-0833, 2021). A site's number counts its element's sites in the structure's order.", "Spin–orbit coupling is left out, which can move the gradients at and beside U. In our tests it moved some heavy elements' by next to nothing, and Bi's in Bi₂Se₃ by over half.", "The gradients are those of the magnetic state, whose order, uneven filling of the orbitals or slight distortion can give a site a gradient or an asymmetry that the structure's symmetry forbids. Where it makes a site's atoms differ, the largest is given. An NQR line leaves out the hyperfine field of that order, which would split it.", "The remaining notes are on the crystal's structure and ground state.", "A partly filled 5f shell has several states in r²SCAN, and a calculation can end in one that is up to 0.1 eV per atom above the lowest, with another gap and another ranking of the magnetic orders.", "The ground state's moments on uranium are the spins alone, without the orbital moments that spin–orbit coupling brings. The real moments on uranium, and their order, may be quite different, or they may vanish.", "r²SCAN puts the filled 5f levels of uranium too high and the empty ones too low, so the real gap may be much wider than r²SCAN's.", "With spin–orbit coupling a gap in r²SCAN+rVV10 is usually too narrow, so it needn't be nearer the real one than the gap without.", "r²SCAN+rVV10 can choose the wrong magnetic order, or give one to a crystal that really has none."], "caution": "Some of these results are doubtful; see the notes after them.", "structure": {"cell": {"a": 4.081, "b": 17.143, "c": 12.458}, "sites": [["Ag", "4a", 0, 0.0571, 0], ["Sr", "4a", 0, 0.381, 0.1314], ["Sr", "4a", 0, 0.4017, 0.7665], ["U", "4a", 0, 0.2897, 0.4261], ["S", "4a", 0, 0.0033, 0.6778], ["S", "4a", 0, 0.1395, 0.4426], ["S", "4a", 0, 0.205, 0.0666], ["S", "4a", 0, 0.2207, 0.7847], ["S", "4a", 0, 0.4337, 0.3849]], "relaxed_in": "r²SCAN+rVV10", "starting_structure": "a calculated one from the Alexandria database"}, "values": {"sites": {"Ag": {"Vzz_1e21_V_per_m2": 12.0, "asymmetry": 0.89}, "Sr1": {"Vzz_1e21_V_per_m2": 4.98, "asymmetry": 0.35, "isotope": "87Sr", "quadrupole_coupling_size_MHz": 36.7, "highest_NQR_line_MHz": 6.06}, "Sr2": {"Vzz_1e21_V_per_m2": 6.84, "asymmetry": 0.54, "isotope": "87Sr", "quadrupole_coupling_size_MHz": 50.5, "highest_NQR_line_MHz": 8.21}, "U": {"Vzz_1e21_V_per_m2": null}, "S1": {"Vzz_1e21_V_per_m2": 5.25, "asymmetry": 0.19, "Vzz_axis": "towards a neighbouring Ag", "isotope": "33S", "quadrupole_coupling_size_MHz": 8.81, "highest_NQR_line_MHz": 4.43}, "S2": {"Vzz_1e21_V_per_m2": 0.99, "asymmetry": 0.82, "Vzz_axis": "at 83° to its shortest bond (to U)", "isotope": "33S", "quadrupole_coupling_size_MHz": 1.67, "highest_NQR_line_MHz": 0.922}, "S3": {"Vzz_1e21_V_per_m2": 1.24, "asymmetry": 0.2, "Vzz_axis": "towards a neighbouring Ag", "isotope": "33S", "quadrupole_coupling_size_MHz": 2.08, "highest_NQR_line_MHz": 1.05}, "S4": {"Vzz_1e21_V_per_m2": -2.3, "asymmetry": 0.43, "Vzz_axis": "at 83° to its shortest bond (to U)", "isotope": "33S", "quadrupole_coupling_size_MHz": 3.86, "highest_NQR_line_MHz": 1.99}, "S5": {"Vzz_1e21_V_per_m2": -4.23, "asymmetry": 0.2, "Vzz_axis": "towards a neighbouring U", "isotope": "33S", "quadrupole_coupling_size_MHz": 7.09, "highest_NQR_line_MHz": 3.57}}}, "ground_state": {"method": "r²SCAN+rVV10", "program": "dft", "energy_above_hull_meV_per_atom": 13, "magnetic_order": "antiferromagnetic"}, "notes_on_the_results": {"notes": ["In 10²¹ V/m², Vzz comes out as +28.4 (asymmetry 0.61) at U. That isn't given as a value, since the f shell may be partly filled, and this calculation can't be relied on for which of its orbitals are filled.", "By Löwdin's projections, S1's p orbital along the axis of Vzz holds 1.57 electrons, and the two across it 1.64 each on average; S4's p orbital along the axis of Vzz holds 1.58 electrons, and the two across it 1.49 each on average; S5's p orbital along the axis of Vzz holds 1.51 electrons, and the two across it 1.53 each on average. These counts move charge from anions to cations, so they compare only between sites with like neighbours, and to about 0.03 electron. In our tests an imbalance of under 0.2 electron followed the gradient poorly.", "Where the asymmetry is near 1, Vzz's sign and axis say little.", "The remaining notes are on the crystal's structure and ground state.", "The ground state's band edges weren't searched for again with spin–orbit coupling, so its gap with that may be too wide."]}, "run_times": {"this_property": ["r²SCAN+rVV10 single point with electric field gradients (36 atoms, 72 k-points, spin-polarised): 4.2 min on 16 vCPUs (Intel Xeon).", "r²SCAN+rVV10 single point (36 atoms, 72 k-points, spin-polarised): 4.0 min on 16 vCPUs (Intel Xeon).", "Together these used 2.2 vCPU-hours."]}}